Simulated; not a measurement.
{"material": "amorphous Sb₅₅Sn₇Se₃₈", "family": "selector and phase-change alloys", "design": {"base": "Sb", "second": "Se", "second_percent": 38, "third": "Sn", "third_percent": 7, "fourth": null, "fourth_percent": 0}, "nominal_atomic_percent": {"Sb": 55.0, "Se": 38.0, "Sn": 7.0}, "method": "A learned potential (a NEP) cooled 6 melts of about 100 atoms (starting temperature 1200 K) at 0.7 to 2.1 K/ps, under 0.3 GPa, and another, PET-MAD, annealed them. r²SCAN+rVV10 then relaxed each glass's atoms and volume at 0 K. The melts were cooled under a load, which was chosen to bring six trial glasses near their measured densities. So fast a quench leaves more disorder than a real glass has, and the composition may really crystallise or unmix. The cells were relaxed in r²SCAN+rVV10 at one k-point, without spin, first by VASP and then more tightly by our DFT code, which moved a cell's atoms by up to 0.28 Å. The density, the neighbours, the spectrum and HSE06's levels are our DFT code's, of the cells as it left them. The moduli, the formation energy and any dielectric constant are VASP's, of the cells as VASP had left them. A cell counts as relaxed if no force is over 0.15 eV/Å. A learned potential proposes how the ions follow a strain or a field, and directions in which it slides are pinned. That can leave one cell's modulus a fifth too high. The moduli are Voigt's averages, an upper bound. Neighbours are counted within 0.4 Å of the sum of their covalent radii but not across four-membered rings, and their means are over the atoms. The mean bond length averages each kind of bond's median. The formation energy is from the elements' crystals and molecules, whose runs had their own cutoff and k-meshes, with no correction. The electrons' responses are plain r²SCAN's. The spectrum is our DFT code's, of independent electrons on a 2×2×2 mesh, with the empty bands raised by HSE06's shift. Tauc's line is fitted where α is 100,000 to 400,000 per cm. The index is at 1550 nm, from that spectrum alone. The index leaves out the defects' absorption, below the Tauc gap or under 0.25 eV in r²SCAN. A nearly gapless cell's index can be a fifth from the others'. In plain r²SCAN the mean gap of the cells is 0.35 eV at Γ, but 0.07 eV on the spectrum's mesh, so a gap at Γ can overstate a cell's band gap.", "check_against_measurements": {"summary": "Against measurements on chalcogenide films and glasses, this method's mean error, and its root-mean-square error in a change, were: density 3% low and 4% (32 cases, and 1 with no value); Young's modulus 14% low and 20% (32 cases); index 7% high and 11% (18 cases); dielectric constant κ 4% high and 24% (8 cases, and 2 with no value); Tauc gap 22% low and 29% (27 cases). Over amorphous materials of all sorts, they were 1% high and 2% for 50 bond lengths, and 1% high and 13% for 53 coordination numbers. Between like materials the Tauc gap did no better than predicting no change. There were too few cases to judge dielectric constant κ. No formation energy or thermal conductivity was compared. The check didn't have our DFT code's relaxation, spectra and levels, so the errors with those are untested.", "properties": {"density": {"bar": "met", "least_change_taken_as_resolved": "10%"}, "Young's modulus": {"bar": "missed, with an error in a change of 20%, against a bar of 13% and 44% for predicting no change", "least_change_taken_as_resolved": "22%"}, "refractive index": {"bar": "missed, with an error in a change of 11%, against a bar of 3.5% and 22% for predicting no change", "least_change_taken_as_resolved": "13%"}, "mean bond length": {"bar": "missed, with an error in a change of 2.7% among films, against a bar of 2% and 22% for predicting no change", "least_change_taken_as_resolved": "4%"}, "mean coordination number": {"bar": "missed, with an error in a change of 13% (15% among films), against a bar of 10% and 69% for predicting no change", "least_change_taken_as_resolved": "17%"}}, "failed": {"Tauc gap, between like materials": "an error in a change of 29%, against a bar of 9% and 24% for predicting no change"}}, "density_g_per_cm3": {"mean": 5.727, "standard_error": 0.019, "cells": 6}, "youngs_modulus_gpa": null, "refractive_index": null, "tauc_gap_ev": null, "mean_coordination": {"mean": 2.857, "standard_error": 0.035, "cells": 6}, "mean_bond_length_angstrom": {"mean": 2.775, "standard_error": 0.005, "cells": 6}, "formation_energy_ev_per_atom": {"mean": -0.082, "standard_error": 0.003, "cells": 6}, "reuss_lower_bound_on_youngs_modulus_gpa": null, "neighbours": {"Sb": {"Sb": {"number": 1.97, "median_distance_angstrom": 2.923}, "Se": {"number": 1.212, "median_distance_angstrom": 2.647}, "Sn": {"number": 0.058, "median_distance_angstrom": 2.998}}, "Se": {"Sb": {"number": 1.754, "median_distance_angstrom": 2.647}, "Sn": {"number": 0.496, "median_distance_angstrom": 2.766}}, "Sn": {"Sb": {"number": 0.452, "median_distance_angstrom": 2.998}, "Se": {"number": 2.69, "median_distance_angstrom": 2.766}}}, "spectrum": {"note": "Near and below the gap it includes the defect states that so fast a quench leaves. There one cell's transition can dominate, and so coarse a mesh can exaggerate it. Points that those lowest transitions dominate are left out.", "photon_energy_ev": [0.8, 1.3, 1.8, 2.3, 2.8, 3.3], "epsilon_2": [11.174, 13.806, 16.595, 18.113, 18.854, 17.674]}, "each_cells_hse06_gap_between_levels_at_gamma_ev": [0.61, 0.465, 0.417, 0.385, 0.557, 0.569], "hse06_shift_of_the_spectrum_ev": 0.22, "each_cells_refractive_index": null, "notes_on_the_results": {"why_null": "Values of refractive_index, each_cells_refractive_index and tauc_gap_ev that aren't known to be sound are left out. Values of youngs_modulus_gpa and reuss_lower_bound_on_youngs_modulus_gpa that aren't known to be sound are left out.", "remarks": ["3 of the 6 melts showed Bragg peaks at first, and ended amorphous only when cooled again, faster.", "Cell 1 gave no response to a field. As VASP had left it, its gap in r²SCAN is under 0.25 eV, which is too narrow for a finite field.", "Cell 2 gave no response to a field. The electrons didn't reach self-consistency.", "Cell 3 gave no response to a field. As VASP had left it, its gap in r²SCAN is under 0.25 eV, which is too narrow for a finite field.", "Cell 4 gave no response to a field. As VASP had left it, its gap in r²SCAN is under 0.25 eV, which is too narrow for a finite field.", "Cell 4 gave no elastic constants. The learned potential, which proposes the ions' moves, kept sliding into other minima.", "HSE06's highest filled and lowest empty levels at Γ may be a defect's.", "HSE06's shift is how much further apart it puts the six levels on each side of the gap, on average, than r²SCAN does.", "Tauc's line is fitted to the cells' mean r²SCAN spectrum of independent electrons, raised by HSE06's shift, where α is 100,000 to 400,000 cm⁻¹.", "The cells that have a spectrum have a mean density of 5.727 g/cm³."]}, "run_times": ["melt and quench on a learned NEP in LAMMPS, and an anneal on PET-MAD-S 1.6, 6 runs (98 to 102 atoms): 691 to 968 s each on 4 vCPUs (Intel Xeon).", "r²SCAN+rVV10 relaxation in our DFT code, 6 runs (98 to 102 atoms): 122 to 220 s each on 8 vCPUs (Intel Xeon).", "r²SCAN optical spectrum and HSE06 levels in our DFT code, 6 runs (98 to 102 atoms): 120 to 246 s each on 16 vCPUs (AMD EPYC)."]}